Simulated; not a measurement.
{"formula": "Zr3RhN", "space_group": "Cmcm", "property": "optical response and colour of a metal", "method": {"name": "r²SCAN", "program": "dft", "known_error": "In our tests on 21 metals, its reflectance near 633 nm missed the measured one by 4 percentage points in the median, but by 19 to 28 in copper, TiN and AuAl₂, and in an earlier test by 38 in VN."}, "notes": ["The spectrum is that of independent particles, without local fields or spin–orbit coupling. The free electrons' damping isn't calculated, but taken as 0.1 eV. The transitions between bands are smeared by 0.1 eV, and their lifetimes, which would smooth peaks and dips, are left out.", "A reflectance is a flat surface's at normal incidence, and the colour is that of its mirror reflection in daylight. They and ε are means over polarisations. The film is free-standing and has that mean ε, and the sunlight is AM1.5G. The sphere is far smaller than the wavelength, and a value for a range is a mean over photon energy.", "The lowest plasmon is taken as the first energy at which ε₁ rises through zero with an ε₂ under 2, or under 5 if that zero is sharp. The strongest peak of energy loss can lie far higher. Over 8 eV ε₁ often grazes zero, so the plasmon can be many eV wide, and another zero could have counted. Its energy hasn't been tested against measurement."], "values": {"unscreened_plasma_energy_of_free_electrons_eV": 3.19, "least_unscreened_plasma_energy_over_polarisations_eV": 2.79, "polarisation_of_plasmon_and_onset": "along a", "lowest_plasmon_eV": 14.27, "interband_onset_eV": null, "reflectance_percent": {"450 nm": 43, "550 nm": 50, "633 nm": 56, "650 nm": 57}, "permittivity_at_633_nm": {"ε1": -2.8, "ε2": 19}, "interband_ε2": {"0.5 eV": 58, "0.75 eV": 42, "1 eV": 33, "1.25 eV": 33, "1.5 eV": 28, "2 eV": 18, "3 eV": 11, "5 eV": 9.6}, "plasmonic_quality_−ε1/ε2_at_633_nm": 0.15, "colour_CIELAB": {"L*": 77, "a*": 1, "b*": 8, "C*": 8}, "sunlight_absorbed_by_an_opaque_piece_percent": 44, "daylight_through_a_10_nm_film_percent": 28, "width_of_hyperbolic_range_eV": 0.0, "absorption_of_a_small_sphere_in_water_um2_per_um3": {"400 to 700 nm": 18, "700 to 1350 nm": 4.6}, "mean_interband_ε2_from_800_to_2500_nm": 37}, "structure": {"cell": {"a": 3.284, "b": 11.532, "c": 8.9}, "sites": [["Zr", "4c", 0, 0.0582, 0.25], ["Zr", "8f", 0, 0.371, 0.0596], ["Rh", "4c", 0, 0.7477, 0.25], ["N", "4a", 0, 0, 0]], "relaxed_in": "r²SCAN", "starting_structure": "a calculated one from the Alexandria database"}, "ground_state": {"method": "r²SCAN", "program": "dft", "energy_above_hull_meV_per_atom": 0, "magnetic_order": "none"}, "notes_on_the_results": {"notes": ["The free electrons' plasma energy is 3.19 eV (3.7 along a, 2.8 along b and 2.9 along c). The plasmon is given for light polarised along a, where the crystal conducts best. That polarisation's ε₁ first rises through zero at 2.88 eV, but with an ε₂ of 9.9 that is too damped to count as a plasmon. The lowest zero that is sharp, or has little loss, is the plasmon at 14.27 eV.", "For light polarised along a, the ε₂ of the transitions between bands is already over 1 at 0.3 eV, the lowest energy that is looked at, so no onset is given. A clear window, in which it stays under 1 just above the plasmon, is looked for only where the plasmon lies under 5 eV.", "At 633 nm, by axis, ε is −8.0 + 17i along a, 0.37 + 22i along b and −0.65 + 16i along c. Depending on the polarisation, it reflects 62% along a, 55% along b and 51% along c, a contrast of 11 points.", "The absorption of a small sphere of it in water has no strong, clear peak between 0.5 and 5 eV, but rises to 46 μm² per μm³ by 5 eV. The sphere's plasmon needs ε₁ near −3.5 and a small ε₂.", "From 0.44 eV to 2.88 eV, ε₁ is negative for one polarisation and positive for another, and that is the widest of several such stretches. But to count as hyperbolic it has to be larger in size than ε₂ in both, and no such range is 0.05 eV wide. Within that stretch it comes nearest at 0.73 eV, where ε is −33 + 60i along a, 15 + 34i along b and 10 + 42i along c."]}, "run_times": {"this_property": ["r²SCAN single point with independent-particle optics (10 atoms, 432 k-points, 216-point k-mesh for the optics, 151 bands, k·p interpolation between the k-points): 2.0 min on 4 vCPUs (AMD EPYC)."]}}